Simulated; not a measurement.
{"formula": "TlAsSe2", "space_group": "P2_1/c", "property": "the gap in a hybrid made for molecules, with unscreened exchange at long range", "method": {"name": "a long-range corrected hybrid, starting from the crystal as relaxed in r²SCAN+rVV10", "program": "dft", "settings": {"hybrid": "CAM-B3LYP"}, "run_in": "CAM-B3LYP", "as_run": ["The DFT code calculated the crystal as relaxed in r²SCAN+rVV10, with no atom moved, in CAM-B3LYP, which has 19% exact exchange at short range and 65% at long range, with parameters fitted to molecules."], "in_general": "CAM-B3LYP (Yanai et al., 2004) and LC-ωPBE (Vydrov and Scuseria, 2006) lack a crystal's screening. Spin–orbit coupling and zero-point motion are left out. Allowing for those, in our tests CAM-B3LYP's gaps were 1 to 3 eV too wide in semiconductors and main-group oxides, and LC-ωPBE's 4 to 5, reaching 5 and 7 with partly filled d shells. CAM-B3LYP was within about 1 eV in alkali halides and alkaline-earth fluorides. The DFT code gives the levels and the moments. Our own scripts find the band edges, taking levels between the k-mesh's points from a like hybrid of shorter range.", "caveats": ["Spin–orbit coupling, which is left out, may narrow this gap. In our tests on 202 insulators with thallium, pooled over methods from PBE and r²SCAN to hybrids and G₀W₀, it took 0.15 eV off the gap in the median, and up to 1.0."]}, "notes": ["The DFT code calculated the crystal as relaxed in r²SCAN+rVV10, with no atom moved, in CAM-B3LYP, which has 19% exact exchange at short range and 65% at long range, with parameters fitted to molecules."], "values": {"band_gap_by_CAM-B3LYP_in_eV": 3.88}, "structure": {"cell": {"a": 6.258, "b": 23.682, "c": 12.416, "beta": 107.32}, "sites": [["Tl", "4e", 0.0546, 0.1796, 0.2783], ["Tl", "4e", 0.1395, 0.5655, 0.6044], ["Tl", "4e", 0.1523, 0.0771, 0.6179], ["Tl", "4e", 0.3253, 0.172, 0.9959], ["As", "4e", 0.2198, 0.708, 0.0045], ["As", "4e", 0.3701, 0.6871, 0.7456], ["As", "4e", 0.4038, 0.5538, 0.3561], ["As", "4e", 0.4217, 0.0559, 0.3955], ["Se", "4e", -0.0013, 0.6866, 0.7598], ["Se", "4e", 0.1511, 0.6946, 0.478], ["Se", "4e", 0.2209, 0.0631, 0.1636], ["Se", "4e", 0.2255, 0.5638, 0.1488], ["Se", "4e", 0.3423, 0.044, 0.8705], ["Se", "4e", 0.3464, 0.5432, 0.8877], ["Se", "4e", 0.4344, 0.1929, 0.5485], ["Se", "4e", 0.4402, 0.7145, 0.2153]], "relaxed_in": "r²SCAN+rVV10", "starting_structure": "a measured one from the Crystallography Open Database"}, "notes_on_the_results": {"notes": ["Band gap (CAM-B3LYP): 3.88 eV, direct, at a point near k = (0.5, 0.18, 0). Spin–orbit coupling, which is left out, may narrow this gap. In our tests on 202 insulators with thallium, pooled over methods from PBE and r²SCAN to hybrids and G₀W₀, it took 0.15 eV off the gap in the median, and up to 1.0. r²SCAN+rVV10's own gap is 1.16 eV, and direct. Here k is in the reciprocal axes of the conventional cell."]}, "run_times": {"this_calculation": ["CAM-B3LYP single point (64 atoms, 6 k-points): 1.7 h on 32 vCPUs (Intel Xeon).", "The DFT code, double-range-separated hybrid single point with band energies (64 atoms, 6 k-points, bands at 2 k-points): 1.9 h on 32 vCPUs (Intel Xeon).", "Together these used 117 vCPU-hours."]}}